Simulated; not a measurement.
{"formula": "EuCuGa2", "space_group": "Cmcm", "property": "electric field gradients and quadrupole couplings", "method": {"name": "r²SCAN", "program": "dft", "known_error": "In our tests on 74 crystals, none a known magnet or with a U, 83 quadrupole couplings lay typically 10% from the measured ones, but small ones can be far off, and in four salts with nearly degenerate d orbitals Fe's Mössbauer splittings were mostly 1.6 to 3 times too large."}, "notes": ["The gradients are for atoms at rest. Vzz is the tensor's principal value of largest size. A coupling is the size of eQVzz/h, for the isotope's tabulated quadrupole moment Q (Stone, IAEA, INDC(NDS)-0833, 2021).", "Spin–orbit coupling is left out, which can move the gradients at and beside Eu. In our tests it moved some heavy elements' by next to nothing, and Bi's in Bi₂Se₃ by over half.", "We haven't compared a gradient at Eu with measurement, so the known error doesn't cover it.", "The gradients are those of the magnetic state, whose order, uneven filling of the orbitals or slight distortion can give a site a gradient or an asymmetry that the structure's symmetry forbids. Where it makes a site's atoms differ, the largest is given. An NQR line leaves out the hyperfine field of that order, which would split it.", "The remaining notes are on the crystal's structure and ground state.", "r²SCAN puts Eu's filled 4f levels too high, which narrows the gap of a compound of divalent Eu or closes it, and its volume can be 5% too small.", "r²SCAN can choose the wrong magnetic order in a metal."], "caution": "Some of these results are doubtful; see the notes after them.", "structure": {"cell": {"a": 4.063, "b": 11.243, "c": 6.879}, "sites": [["Eu", "4c", 0, 0.0541, 0.25], ["Cu", "4c", 0, 0.7776, 0.25], ["Ga", "8f", 0, 0.3358, 0.0589]], "relaxed_in": "r²SCAN", "starting_structure": "a calculated one from the Alexandria database"}, "values": {"sites": {"Eu": {"Vzz_1e21_V_per_m2": 11.2, "asymmetry": 0.63, "isotope": "151Eu", "quadrupole_coupling_size_MHz": 244, "highest_NQR_line_MHz": 68.6}, "Cu": {"Vzz_1e21_V_per_m2": -1.62, "asymmetry": 0.62, "Vzz_axis": "along a", "isotope": "63Cu", "quadrupole_coupling_size_MHz": 8.59, "highest_NQR_line_MHz": 4.56}, "Ga": {"Vzz_1e21_V_per_m2": 5.31, "asymmetry": 0.47, "isotope": "69Ga", "quadrupole_coupling_size_MHz": 21.9, "highest_NQR_line_MHz": 11.4}}}, "ground_state": {"method": "r²SCAN", "program": "dft", "energy_above_hull_meV_per_atom": 24, "magnetic_order": "antiferromagnetic"}, "notes_on_the_results": {"notes": ["At Cu, a coarser mesh of k-points changes the gradient by 11%.", "By Löwdin's projections, Cu's d orbitals hold 9.67 electrons, and dxy + dx²−y² − (dxz + dyz)/2 − dz² is +0.01, with z along the axis of Vzz. These counts move charge from anions to cations, so they compare only between sites with like neighbours, and to about 0.03 electron. A positive imbalance makes Vzz more positive, but uneven p orbitals, which aren't counted, often outweigh it.", "At Eu and Ga, a coarser mesh of k-points may change the gradient by up to a quarter, or by 0.04 × 10²¹ V/m² where it is small."]}, "run_times": {"this_property": ["r²SCAN single point with electric field gradients, 2 runs (16 atoms, spin-polarised): 64 s (280 k-points) and 2.9 min (640 k-points) on 16 vCPUs (Intel Xeon).", "r²SCAN single point (16 atoms, 336 k-points, spin-polarised): 94 s on 16 vCPUs (Intel Xeon).", "Together these used 88 vCPU-minutes."]}}